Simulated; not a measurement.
{"formula": "V2MoPd9", "space_group": "P4/mmm", "property": "Bader charges", "method": {"name": "r²SCAN, with Bader's analysis of the density", "program": "our DFT code", "known_error": "In our tests on over 100 crystals, our DFT code's and VASP's mean charges of an element differed by 0.01 e in the median, and by about 0.3 e at most, in perchlorates, where our DFT code's match a calculation with all the electrons."}, "notes": ["Sites are numbered by element in the order of the structure's list, and are given only where an element's atoms differ by 0.05 e or more.", "A Bader charge is not an oxidation state: in a salt it's usually smaller, and in an alloy it also counts how the atoms share the space.", "Our own script averages the atoms' charges, and gives any maximum of the density on a bond between two like atoms of a non-metal or metalloid to those atoms.", "Electrons between the atoms, as in an electride, count as an atom's unless the density has a maximum there.", "The remaining notes are on the crystal's structure and ground state.", "r²SCAN can give a metal moments that are too large, or that the real one lacks, and can choose the wrong order."], "structure": {"cell": {"a": 3.911, "c": 11.612}, "sites": [["V", "2g", 0, 0, 0.3379], ["Mo", "1a", 0, 0, 0], ["Pd", "1c", 0.5, 0.5, 0], ["Pd", "2e", 0, 0.5, 0.5], ["Pd", "2h", 0.5, 0.5, 0.3331], ["Pd", "4i", 0, 0.5, 0.1672]], "relaxed_in": "r²SCAN", "starting_structure": "a calculated one from the Alexandria database"}, "values": {"mean_charges_e": {"V": 1.25, "Mo": 1.02, "Pd": -0.39}, "charges_of_unlike_sites_e": {"Pd1": -0.32, "Pd2": -0.44, "Pd3": -0.43, "Pd4": -0.37}, "mean_basin_volumes_Å3": {"V": 10.3, "Mo": 13.7, "Pd": 15.9}}, "ground_state": {"method": "r²SCAN", "program": "our DFT code", "energy_above_hull_meV_per_atom": 38, "magnetic_order": "antiferromagnetic"}, "run_times": {"this_property": ["Our DFT code, r²SCAN single point with Bader charges (24 atoms, 243 k-points, spin-polarised): 3.5 min on 16 vCPUs (Intel Xeon)."]}}